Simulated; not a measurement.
{"formula": "ScPd2Au", "space_group": "Pmmn", "property": "optical response and colour of a metal", "method": {"name": "r²SCAN", "program": "dft", "known_error": "In our tests on 21 metals, its reflectance near 633 nm missed the measured one by 4 percentage points in the median, but by 19 to 28 in copper, TiN and AuAl₂, and in an earlier test by 38 in VN."}, "notes": ["The spectrum is that of independent particles, without local fields or spin–orbit coupling. The free electrons' damping isn't calculated, but taken as 0.1 eV. The transitions between bands are smeared by 0.1 eV, and their lifetimes, which would smooth peaks and dips, are left out.", "A reflectance is a flat surface's at normal incidence, and the colour is that of its mirror reflection in daylight. They and ε are means over polarisations. The film is free-standing and has that mean ε, and the sunlight is AM1.5G. The sphere is far smaller than the wavelength, and a value for a range is a mean over photon energy. The dip is the lowest clear local minimum from 390 to 750 nm, and its place is only rough.", "r²SCAN puts the filled d bands of Au too high, so any transitions from them begin too low, in a true metal by some tenths of an eV.", "The lowest plasmon is taken as the first energy at which ε₁ rises through zero with an ε₂ under 2, or under 5 if that zero is sharp. The strongest peak of energy loss can lie far higher. Over 8 eV ε₁ often grazes zero, so the plasmon can be many eV wide, and another zero could have counted. Its energy hasn't been tested against measurement."], "structure": {"origin_choice": 2, "cell": {"a": 4.628, "b": 5.758, "c": 4.95}, "sites": [["Sc", "2a", 0.25, 0.25, 0.1735], ["Pd", "4e", 0.25, 0.0012, 0.6737], ["Au", "2b", 0.25, 0.75, 0.1826]], "relaxed_in": "r²SCAN", "starting_structure": "a calculated one, made by putting other elements into a structure from the Materials Project or the Crystallography Open Database and relaxing it with the learned potential PET-OMat"}, "values": {"unscreened_plasma_energy_of_free_electrons_eV": 4.64, "least_unscreened_plasma_energy_over_polarisations_eV": 4.11, "polarisation_of_plasmon_and_onset": "along a", "lowest_plasmon_eV": 9.73, "interband_onset_eV": null, "reflectance_percent": {"450 nm": 49, "550 nm": 47, "633 nm": 47, "650 nm": 46}, "permittivity_at_633_nm": {"ε1": 4.2, "ε2": 16}, "dip_in_reflectance": {"wavelength_nm": 680, "reflectance_percent": 46}, "interband_ε2": {"0.5 eV": 54, "0.75 eV": 31, "1 eV": 22, "1.25 eV": 16, "1.5 eV": 16, "2 eV": 16, "3 eV": 16, "5 eV": 8.3}, "colour_CIELAB": {"L*": 74, "a*": 1, "b*": -2, "C*": 2}, "sunlight_absorbed_by_an_opaque_piece_percent": 44, "daylight_through_a_10_nm_film_percent": 27, "width_of_hyperbolic_range_eV": 0.0, "absorption_of_a_small_sphere_in_water_um2_per_um3": {"400 to 700 nm": 14, "700 to 1350 nm": 7.0}, "mean_interband_ε2_from_800_to_2500_nm": 25}, "ground_state": {"method": "r²SCAN", "program": "dft", "energy_above_hull_meV_per_atom": 54, "magnetic_order": "none"}, "notes_on_the_results": {"notes": ["The free electrons' plasma energy is 4.64 eV (5.5 along a, 4.1 along b and 4.1 along c). The plasmon is given for light polarised along a, where the crystal conducts best. That polarisation's ε₁ first rises through zero at 1.74 eV, but with an ε₂ of 11 that is too damped to count as a plasmon. The lowest zero that is sharp, or has little loss, is the plasmon at 9.73 eV.", "For light polarised along a, the ε₂ of the transitions between bands is already over 1 at 0.3 eV, the lowest energy that is looked at, so no onset is given. A clear window, in which it stays under 1 just above the plasmon, is looked for only where the plasmon lies under 5 eV.", "At 633 nm, depending on the polarisation, it reflects 48% along a, 51% along b and 42% along c, a contrast of 9 points.", "The absorption of a small sphere of it in water has no strong, clear peak between 0.5 and 5 eV, but rises to 64 μm² per μm³ by 5 eV. The sphere's plasmon needs ε₁ near −3.5 and a small ε₂.", "From 0.87 eV to 1.73 eV, ε₁ is negative for one polarisation and positive for another, and that is the widest of several such stretches. But to count as hyperbolic it has to be larger in size than ε₂ in both, and no such range is 0.05 eV wide. Within that stretch it comes nearest at 1.40 eV, where ε is −12 + 11i along a, 13 + 24i along b and −2.6 + 13i along c.", "The remaining notes are on the crystal's structure and ground state.", "The crystal lies 54 meV per atom above another structure of this formula, one from OQMD in space group P4/mmm."]}, "run_times": {"this_property": ["r²SCAN single point with independent-particle optics (8 atoms, 480 k-points, 240-point k-mesh for the optics, 138 bands, k·p interpolation between the k-points): 1.8 min on 4 vCPUs (AMD EPYC)."]}}